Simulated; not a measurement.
{"formula": "YRhZn4", "space_group": "F-43m", "property": "refractive index and optical absorption", "method": {"name": "r²SCAN by independent particles, moved to HSE06's gap, without excitons, local fields, phonons or spin–orbit coupling", "program": "dft", "known_error": "In our tests on 54 crystals with direct gaps over 1.2 eV, it missed the refractive index measured below the gap by 3% on average, while Abbe numbers were about a quarter too high, and absorption near the edge was often only half the measured."}, "notes": ["The onsets share the error of HSE06's gap. In our tests on 13 compounds of Ru, Rh or Os without moments, to which it gave under 2.3 eV, HSE06's gap was always wider than the measured one, by 0.35 eV on average.", "The remaining notes are on the crystal's structure and ground state.", "In an intermetallic compound, boride, carbide or silicide of a transition metal, the gap in r²SCAN can be too wide as well as too narrow."], "caution": "Some of these results are doubtful; see the notes after them.", "structure": {"cell": {"a": 7.18}, "sites": [["Y", "4a", 0, 0, 0], ["Rh", "4c", 0.25, 0.25, 0.25], ["Zn", "16e", 0.6236, 0.6236, 0.6236]], "relaxed_in": "r²SCAN", "starting_structure": "a calculated one from the Alexandria database"}, "values": {"refractive_index_at_long_wavelengths": 4.96, "electronic_permittivity": 24.6, "refractive_index_at_589_nm": 5.72, "abbe_number": null, "onset_of_direct_absorption_at_1_per_μm_eV": 1.13, "onset_above_band_gap_eV": 0.65, "onset_of_direct_absorption_at_10_per_μm_eV": 1.33, "direct_absorption_at_589_nm_per_μm": 82, "efficiency_of_an_ideal_solar_cell_0.5_μm_thick_by_direct_absorption_percent": 8.2}, "ground_state": {"method": "r²SCAN", "program": "dft", "energy_above_hull_meV_per_atom": 0, "magnetic_order": "none"}, "notes_on_the_results": {"notes": ["Every transition is moved up by 0.20 eV, which makes the least direct gap 1.13 eV, as in HSE06. The band gap in HSE06 is 0.47 eV, and without phonons nothing is absorbed between the two.", "The transition across r²SCAN's least direct gap, at W, is allowed: its Kane energy 2|p|²/m is 4.53 eV, as a mean over polarisations. That is summed over the 2 transitions within about 0.03 eV of the lowest.", "Up to 8 eV, the mean ε₂, smoothed by 0.1 eV, has peaks of 42 at 2.1 eV, 26 at 3.7 eV and 4.4 at 6.8 eV.", "Light of 589 nm lies above the direct gap, so the index there is the real part of a complex one, which we haven't tested and which can change fast with the wavelength. The index doesn't rise from 656 nm to 486, where it is 6.35 and 2.75, so it has no Abbe number.", "Sunlight (AM1.5G) offers 66.8 mA/cm² above the band gap of 0.47 eV, of which a film 500 nm thick on a mirror, with no reflection at its front, absorbs 43.4 by direct transitions. With only the radiative loss of a perfect absorber with that gap, a film's efficiency would be 8.2%. With so indirect a gap a real film also absorbs with a phonon's help, as silicon does, and could be far more efficient."]}, "run_times": {"this_property": ["HSE06 single point with band energies (6 atoms, 6×6×6 k-mesh, bands at 2 k-points): 19 s on 16 vCPUs (AMD EPYC).", "r²SCAN single point with independent-particle optics (6 atoms, 7×7×7 k-mesh, 68 bands, k·p interpolation between the k-points): 23 s on 4 vCPUs (AMD EPYC).", "r²SCAN single point with independent-particle optics (6 atoms, 7×7×7 k-mesh, 1 k-point for the optics, 19 empty bands): 8 s on 4 vCPUs (AMD EPYC).", "Together these used 7.1 vCPU-minutes."]}}